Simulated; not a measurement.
{"what": "The passage of one In atom through graphene with a divacancy rebuilt as three pentagons and three heptagons.", "series": ["Metals through graphene with a divacancy rebuilt as three pentagons and three heptagons (the metal changes)", "In through openings in graphene (the opening changes)"], "method": "Plane-wave PAW DFT in our DFT code, with a smooth cutoff about 390 eV, Gaussian smearing of 0.05 eV, a dipole correction and a search for lower electronic states at each minimum and top. Structures, and every value that names no other method, are from r²SCAN+rVV10 on a shifted 2×2 k-mesh, at its own lattice constant. The values of HSE06+rVV10, rev-vdW-DF2, RPBE are single points at those structures, and not their own minima or saddles. HSE06's rVV10 has our DFT code's own fitted damping. RPBE has no dispersion. Each value under energies includes the change that r²SCAN+rVV10 gave on a shifted 4×4 k-mesh. The periodic cell is neutral, with one guest, and the sheet free-standing, with no substrate, metal film or field. Energies are static, with no zero-point or thermal terms, and with collinear spin and no spin–orbit coupling.", "search": "The learned potential PET-MAD-S 1.6 proposed the structures: it dropped the atom on up to ten spots of each face (or of one, where they're alike) and put it at 16 random places in the sheet, all within 2.3 Å of the defect's middle, and relaxed 6 ways through, of which 2 had their minima relaxed in DFT. The minima and tops given here were then relaxed in r²SCAN+rVV10, with every atom free and the cell fixed, the tops by a climbing elastic band. The atom was also dropped into the widest channel in r²SCAN+rVV10 itself. The path is the lowest over all those hops, which may be joined through copies by symmetry. Hops that looked far lower than the highest weren't climbed. No path was tried on which the atom stays behind in place of one of the sheet's, so a lower route may exist. The landings and the path were chosen on the coarser k-mesh. In choosing the deepest minimum, one more within 0.15 eV of the lowest was also compared on the finer one.", "lab_check": "The barriers are unchecked, as we found no measured one for a metal's passage through a known opening. Against related measurements, mostly on supported sheets or bulk crystals, r²SCAN+rVV10 missed two of our marks. Taking a top under the free atom's energy plus 0.3 eV as passable, it gave 4 of 5 reported outcomes (3 of them inferred with DFT's help), but not the only one that was blocked, Au at bilayer silica. For K on graphene it gave a binding 46% (0.46 eV) stronger, and a height just over 7% lower, than those on graphite, against marks of 25% and 7%. It met our marks on 6 bond lengths in graphene's holes (1.2% off on average; 4 are EXAFS fits of N-doped carbon powders) and on adatoms' sites and magnetism (5 of 6 right, but not Co's site).", "known_errors": "The search can miss a lower path or minimum. A second one, with other random starts and twice the effort, moved 5 of 58 random cases' barriers by over 0.1 eV: one down by 0.4 eV (53%), and four up by 8 to 14%. Another learned potential led DFT to a barrier over 0.1 eV lower in 2 of 27 (by 4 to 5%), and to such a deeper minimum in 1 of 28 (by 7% of its binding). Cells about twice as large moved 10 barriers by 0.05 eV on average (1.5% of their mean, but 45% of the smallest), and their binding energies by up to 7%, though the cases that depend most on the k-mesh weren't among them. In 4 cases VASP, on the same structures, differed by up to 0.02 eV in the barrier (at most 8%) and up to 0.13 eV in the binding energy (29% of that one).", "definitions": "A minimum counts if the guest has pulled none of the sheet's atoms from its place and lies within 3.1 Å of the defect's axis, or else only where no other was found. A landing is the lowest such one that an atom dropped from that side relaxed into, which can lie within the sheet, or at which the proposed paths stopped at over 0.5 Å from the middle on that side, if the way from there has the same top. A barrier is the path's top over that landing, so it leaves out the energy to get away again afterwards. The binding energy is the free atom's and the empty sheet's, less that of the deepest minimum that counts, which needn't lie on the path. A height is over the sheet's middle plane, as that lies about the atom. The solid metal is tetragonal In.", "empty_sheet": {"cell": "C70", "unstrained_lattice_constant_A": 2.455, "faces_are_alike": true, "widest_straight_channel_radius_to_the_nuclei_A": 1.59, "buckling_A": 0.01, "cell_moment_muB": {"r²SCAN+rVV10": 0.0, "HSE06+rVV10": 0.0, "rev-vdW-DF2": 0.0, "RPBE": 0.0}, "about_the_moments": "On the finer k-mesh r²SCAN+rVV10 gives the cell 0.72 μB, so these moments, and the splitting of any levels, come partly from the coarser one.", "work_function_of_the_upper_face_eV": 4.74, "about": "This is the lowest form that was found from starts near the plain cut. One whose atoms have hopped to other sites could be lower."}, "free_atom_moment_muB": {"r²SCAN+rVV10": 1.0, "HSE06+rVV10": 1.0, "rev-vdW-DF2": 1.0, "RPBE": 1.0}, "energies": {"barrier_from_above_eV": {"r²SCAN+rVV10": 7.19, "HSE06+rVV10": 7.33, "rev-vdW-DF2": 7.4, "RPBE": 7.57}, "binding_energy_eV": {"r²SCAN+rVV10": 2.29, "HSE06+rVV10": 2.45, "rev-vdW-DF2": 2.19, "RPBE": 1.63}, "top_over_the_free_atom_eV": {"r²SCAN+rVV10": 4.9, "HSE06+rVV10": 4.88, "rev-vdW-DF2": 5.21, "RPBE": 5.94}, "deepest_minimum_over_the_solid_metal_eV": {"r²SCAN+rVV10": 0.36}, "top_over_the_solid_metal_eV": {"r²SCAN+rVV10": 7.54}, "deepest_minimum_over_an_adatom_on_the_perfect_sheet_eV": {"r²SCAN+rVV10": -1.35, "HSE06+rVV10": -1.51, "rev-vdW-DF2": -1.24, "RPBE": -1.26}, "top_over_an_adatom_on_the_perfect_sheet_eV": {"r²SCAN+rVV10": 5.84, "HSE06+rVV10": 5.82, "rev-vdW-DF2": 6.16, "RPBE": 6.31}}, "agreement": {"barrier_from_above": "The 4 functionals span 0.38 eV (5% of r²SCAN+rVV10's value), and agree on the sign.", "binding_energy": "The 4 functionals span 0.82 eV (36% of r²SCAN+rVV10's value), and agree on the sign.", "top_over_the_free_atom": "The 4 functionals span 1.06 eV (22% of r²SCAN+rVV10's value), and agree on the sign."}, "rates": {"about": "log₁₀ of the passages a second of an atom at the upper landing, by Arrhenius's law with an assumed, and not calculated, attempt frequency of 10¹³ per second. It leaves out getting away on the far side, and the atom's leaving by easier ways.", "at_100_C": {"r²SCAN+rVV10": -84.1, "HSE06+rVV10": -86.0, "rev-vdW-DF2": -86.9, "RPBE": -89.2, "spread_in_decades": 5.1}, "at_400_C": {"r²SCAN+rVV10": -40.8, "HSE06+rVV10": -41.9, "rev-vdW-DF2": -42.4, "RPBE": -43.7, "spread_in_decades": 2.8}}, "landing_from_above": {"height_A": 2.39, "nearest_neighbours_A": {"C": [2.57, 2.68, 2.69, 2.81, 2.81]}, "guest_hirshfeld_moment_muB": 0.0, "guest_bader_charge_e": 0.65, "largest_move_of_a_sheet_atom_A": 0.04, "cell_moment_muB": {"r²SCAN+rVV10": 0.0, "HSE06+rVV10": 0.0, "rev-vdW-DF2": 0.0, "RPBE": 0.0}, "work_function_of_the_upper_face_eV": 4.28}, "top_of_the_path": {"height_A": -0.39, "nearest_neighbours_A": {"C": [1.97, 2.02, 2.15, 2.21]}, "guest_hirshfeld_moment_muB": 0.03, "guest_bader_charge_e": 1.28, "sheet_bonds_opened": ["C–C from 1.52 to 3.16 Å", "C–C from 1.49 to 3.35 Å"], "largest_move_of_a_sheet_atom_A": 2.05, "cell_moment_muB": {"r²SCAN+rVV10": 0.92, "HSE06+rVV10": 1.0, "rev-vdW-DF2": 0.0, "RPBE": 0.0}, "about_the_moments": "On the finer k-mesh r²SCAN+rVV10 gives the cell 0.39 μB, so these moments, and the splitting of any levels, come partly from the coarser one.", "work_function_of_the_upper_face_eV": 4.65, "energy_of_bending_the_sheet_alone_eV": 9.18}, "path": {"about": "From above to below, in r²SCAN+rVV10, without the finer mesh. Energies count from the landing from above, and the images' include the smearing's entropy.", "steps": [{"minimum_eV": 0.0, "height_A": 2.39, "nearest_neighbours_A": {"C": [2.57, 2.68, 2.69, 2.81, 2.81]}}, {"hop": "not climbed, as it looked far lower than the highest"}, {"minimum_eV": 0.09, "height_A": 2.39, "nearest_neighbours_A": {"C": [2.55, 2.7, 2.71]}}, {"hop": "climbed", "top_eV": 7.2, "images_height_A": [2.39, 2.4, 1.99, 1.15, -0.39, -1.61, -2.34, -2.33, -2.39], "images_eV": [0.08, 0.11, 3.01, 6.51, 7.2, 6.68, 1.01, 0.12, 0.08], "images_cell_moment_muB": [0, 0, 0, 0, 0, 0, 0, 0, 0]}, {"minimum_eV": 0.09, "height_A": -2.39, "nearest_neighbours_A": {"C": [2.55, 2.7, 2.71]}}, {"hop": "not climbed, as it looked far lower than the highest"}, {"minimum_eV": 0.0, "height_A": -2.39, "nearest_neighbours_A": {"C": [2.57, 2.68, 2.69, 2.81, 2.81]}}], "crosses_this_far_from_the_axis_A": 1.1, "higher_paths_tops_eV": [8.03]}, "structures": {"about": "Cartesian positions in Å, from r²SCAN+rVV10, of the guest and of 24 of the sheet's atoms about its way.", "cell": [[14.728, 0.0, 0.0], [-7.364, 12.755, 0.0], [0.0, 0.0, 14.0]], "empty": ["C -1.27 3.60 0.00", "C -0.17 2.70 0.00", "C 2.36 -2.65 0.00", "C 3.62 -3.43 0.00", "C 2.42 -1.20 0.00", "C 2.42 1.20 0.00", "C 3.75 0.69 0.00", "C 1.12 3.37 0.00", "C 2.36 2.65 0.00", "C 3.75 -0.70 0.00", "C -3.47 0.72 0.00", "C -2.48 -2.90 0.00", "C -1.27 -3.59 0.00", "C -3.48 -0.72 0.00", "C -2.25 -1.50 0.00", "C -2.25 1.50 0.00", "C -2.48 2.90 0.00", "C 1.16 -4.84 0.00", "C -0.17 -2.70 0.00", "C 1.12 -3.37 0.00", "C 0.00 0.00 0.00", "C 1.49 0.00 0.00", "C -0.74 1.29 0.00", "C -0.74 -1.29 0.00"], "landing_from_above": ["In 2.42 -0.01 2.41", "C -1.27 3.59 -0.02", "C -0.17 2.70 -0.01", "C 2.36 -2.67 0.00", "C 3.61 -3.43 -0.01", "C 2.42 -1.21 0.01", "C 2.42 1.21 0.02", "C 3.75 0.70 0.04", "C 1.12 3.37 -0.01", "C 2.36 2.67 0.01", "C 3.75 -0.70 0.04", "C -3.48 0.72 0.00", "C -2.48 -2.90 0.00", "C -1.27 -3.59 0.00", "C -3.48 -0.72 0.01", "C -2.26 -1.50 0.00", "C -2.26 1.50 -0.01", "C -2.48 2.90 -0.02", "C 1.16 -4.85 -0.02", "C -0.17 -2.70 0.00", "C 1.12 -3.37 -0.01", "C -0.03 0.00 0.00", "C 1.48 0.00 0.02", "C -0.76 1.28 -0.01", "C -0.76 -1.28 0.00"], "top_of_the_path": ["In 0.32 -1.00 -0.81", "C -1.29 3.62 0.04", "C -0.24 2.76 -0.37", "C 2.48 -2.72 0.29", "C 3.71 -3.47 0.39", "C 2.62 -1.25 0.34", "C 2.56 1.15 0.12", "C 3.88 0.67 0.37", "C 1.13 3.33 -0.24", "C 2.39 2.60 -0.08", "C 3.91 -0.72 0.49", "C -3.58 0.78 -0.32", "C -2.45 -2.90 -0.69", "C -1.20 -3.62 -0.48", "C -3.64 -0.70 -0.50", "C -2.55 -1.50 -0.98", "C -2.43 1.66 -0.32", "C -2.53 2.97 0.10", "C 1.24 -4.93 0.19", "C 0.03 -2.96 -0.35", "C 1.24 -3.52 0.07", "C -1.07 0.45 -1.56", "C 1.78 -0.06 0.13", "C -1.01 1.56 -0.75", "C -1.67 -0.66 -1.72"]}, "run_times": ["relaxation with r²SCAN+rVV10 in our DFT code (2 atoms): 4 s on 8 vCPUs (AMD EPYC).", "starting structures, relaxed by the learned potential PET-MAD-S 1.6 (70 atoms): 69 s on 4 vCPUs (AMD EPYC).", "r²SCAN+rVV10 relaxations in our DFT code, with searches for lower electronic states, 9 runs (70 to 71 atoms): 52 to 469 s each on 16 vCPUs (AMD EPYC, Intel Xeon).", "a search for resting places and paths, by the learned potential PET-MAD-S 1.6 (71 atoms): 515 s on 8 vCPUs (Intel Xeon).", "r²SCAN+rVV10 climbing elastic band in our DFT code, with a search for lower electronic states at its top, 2 runs (71 atoms): 473 to 648 s each on 16 vCPUs (Intel Xeon).", "single points in our DFT code, with searches for lower electronic states, by r²SCAN+rVV10, rev-vdW-DF2, RPBE, 5 runs (1 to 71 atoms): 304 to 683 s each on 16 vCPUs (AMD EPYC, Intel Xeon, Intel Xeon 6975P-C).", "HSE06+rVV10 single point in our DFT code, started from r²SCAN+rVV10's, with searches for lower electronic states, 2 runs (71 atoms): 26 to 37 s each on one H100.", "single points in our DFT code, with searches for lower electronic states, by r²SCAN+rVV10 (70 atoms): 112 s on 16 vCPUs (Intel Xeon).", "HSE06+rVV10 single point in our DFT code, started from r²SCAN+rVV10's, with searches for lower electronic states, 2 runs (1 to 70 atoms): 21 to 27 s each on one H200.", "r²SCAN+rVV10 relaxation of the solid metal in our DFT code (1 atoms): 24 s on 8 vCPUs (AMD EPYC)."]}